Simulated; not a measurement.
{"formula": "EuNi2Ge2", "space_group": "I4/mmm", "property": "plasma frequency and Fermi velocity", "method": {"name": "r²SCAN", "program": "The DFT code and BoltzTraP2 26.3.1", "known_error": "In our tests on 28 metals, its plasma frequencies missed the measured ones by 13% in the median and were mostly too high, most of all in the magnets Fe and FeSn, at 1.7 and 2.6 times the measured."}, "notes": ["BoltzTraP2 interpolated the bands from 1456 irreducible k-points. The sums over the Fermi surface are at 300 K, without spin–orbit coupling. The plasma frequency is Drude's, unscreened. All electrons are taken to have one mean free path λ, which isn't calculated. Correlations that make electrons heavier are left out.", "These are the figures of the magnetic order that is given, and can change much with that order.", "The remaining notes are on the crystal's structure and ground state.", "r²SCAN puts Eu's filled 4f levels too high, which narrows the gap of a compound of divalent Eu or closes it, and its volume can be 5% too small. It also binds trivalent Eu too weakly, by about 0.6 eV for each Eu atom beyond its usual error, in our test against measurement.", "r²SCAN can choose the wrong magnetic order in a metal."], "caution": "The crystal's structure or ground state is in some doubt; see the notes after the results.", "values": {"plasma_frequency_eV": 3.94, "rms_fermi_velocity_1e5_m_per_s": 3.45, "resistivity_times_mean_free_path_1e-16_ohm_m2": 11.7, "lowest_plasma_frequency_eV": 3.45, "highest_plasma_frequency_eV": 4.16, "resistivity_times_mean_free_path_along_best_axis_1e-16_ohm_m2": 10.5, "resistivity_times_mean_free_path_along_worst_axis_1e-16_ohm_m2": 15.3}, "structure": {"cell": {"a": 4.1, "c": 10.023}, "sites": [["Eu", "2a", 0, 0, 0], ["Ni", "4d", 0, 0.5, 0.25], ["Ge", "4e", 0, 0, 0.3654]], "relaxed_in": "r²SCAN", "starting_structure": "a calculated one from the Materials Project"}, "ground_state": {"method": "r²SCAN", "program": "dft", "energy_above_hull_meV_per_atom": 0, "magnetic_order": "antiferromagnetic"}, "notes_on_the_results": {"notes": ["The plasma frequency is 4.16 eV in the ab plane and 3.45 along c, with a root mean square of 3.94. On their own k-mesh, these sums have 0.84 states per eV and atom at the Fermi level.", "The resistivity times λ is 10.5 × 10⁻¹⁶ Ω m² in the ab plane and 15.3 along c, with a harmonic mean of 11.7.", "The remaining notes are on the crystal's structure and ground state.", "Learned potentials relaxed some other structures of this formula and put them higher, and DFT didn't calculate them, so one may still be lower."]}, "run_times": {"this_property": ["r²SCAN single point with band energies, 9 runs (10 atoms, 576 k-points, spin-polarised): from 24 s (bands at 84 k-points) to 45 s (bands at 538 k-points) on 16 vCPUs (AMD EPYC), summing to 5.8 min.", "BoltzTraP2, band interpolation and Boltzmann transport, 4 runs (10 atoms): from 8 s (26 bands, 84 irreducible k-points) to 23 s (28 bands, 1,456 irreducible k-points) on 4 vCPUs (Intel Xeon), summing to 52 s.", "Together these used 96 vCPU-minutes."]}}